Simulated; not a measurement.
{"formula": "SrTi(PO4)2", "space_group": "C2/m", "property": "dielectric response", "method": {"name": "r²SCAN perturbation theory, at 0 K", "program": "dft"}, "notes": ["The indices and the reflectance, at normal incidence, hold well below the gap and above the vibrations, and the polarisability is by Clausius and Mossotti's relation. A single permittivity is a mean over directions, and the single index and the reflectance follow from the mean electronic permittivity. The principal indices are listed lowest first, and the birefringence is their spread.", "Tensors have x along a and y in the plane of a and b, and a Born tensor is that of the atom at its site's listed position, with a row for each direction of the field. An element's sites are numbered in the structure's order.", "The listed frequencies are harmonic, at Γ and transverse, with each degenerate set given once. Stability away from Γ wasn't calculated.", "The remaining notes are on the crystal's structure and ground state.", "In a wide-gap oxide of Ti, V, Nb, Ta, Mo or W, the gap in r²SCAN is typically 0 to 15% below the measured edge of absorption, by our tests."], "caution": "Some of these results are doubtful; see the notes after them.", "values": {"static_permittivity": null, "electronic_permittivity": 3.34, "ionic_permittivity": null, "refractive_index": 1.83, "principal_refractive_indices": [1.772, 1.842, 1.869], "birefringence": 0.098, "reflectance_below_the_gap": 0.086, "electronic_polarisability_Å3_per_formula_unit": 16.2, "static_permittivity_tensor": null, "electronic_permittivity_tensor": [[3.48, 0, 0.06], [0, 3.39, 0], [0.06, 0, 3.15]], "born_charges_e": [{"site": "Sr", "mean": 2.63, "tensor": [[2.38, 0, 0.1], [0, 2.28, 0], [-0.24, 0, 3.22]]}, {"site": "Ti", "mean": 5.47, "tensor": [[6.34, 0, -1.15], [0, 5.65, 0], [0.87, 0, 4.41]]}, {"site": "P", "mean": 4.26, "tensor": [[4.53, 0, 1.0], [0, 4.7, 0], [-0.38, 0, 3.56]]}, {"site": "O1", "mean": -2.18, "tensor": [[-3.93, 0, -1.43], [0, -1.14, 0], [-1.04, 0, -1.48]]}, {"site": "O2", "mean": -1.76, "tensor": [[-1.68, 0, 0.13], [0, -1.43, 0], [0.53, 0, -2.18]]}, {"site": "O3", "mean": -2.18, "tensor": [[-1.64, -1.02, 0.42], [-0.96, -3.05, 0.97], [0.29, 0.56, -1.86]]}], "infrared_active_frequencies_cm-1": [31, 93, 136, 151, 204, 235, 287, 299, 399, 423, 456, 517, 584, 648, 929, 947, 1016, 1111], "permittivity_that_each_adds": null, "other_optical_frequencies_cm-1": [119, 163, 201, 225, 258, 365, 431, 461, 538, 568, 645, 945, 966, 1041, 1196], "highest_polar_longitudinal_frequency_cm-1": 1199}, "structure": {"cell": {"a": 8.115, "b": 5.209, "c": 7.36, "beta": 93.5}, "sites": [["Sr", "2a", 0, 0, 0], ["Ti", "2c", 0, 0, 0.5], ["P", "4i", 0.3653, 0, 0.7183], ["O", "4i", 0.228, 0, 0.5654], ["O", "4i", 0.3053, 0, 0.908], ["O", "8j", 0.0269, 0.2581, 0.308]], "relaxed_in": "r²SCAN", "starting_structure": "a calculated one from the Materials Project"}, "ground_state": {"method": "r²SCAN", "program": "dft", "energy_above_hull_meV_per_atom": 0, "magnetic_order": "none"}, "notes_on_the_results": {"notes": ["The static permittivity is too unsure to count as a result. It rests on a polar vibration so soft, at 31 cm⁻¹, that a small error in the forces would change it by more than a fifth. As calculated, the static permittivity would be 61.2 along b, and from 8.87 to 13.9 in the plane of a and c, with a mean of 28.0. The polar vibrations' mean frequency, weighted by what each adds and taken over inverse squares, is only roughly 37 cm⁻¹.", "The lowest optical vibration's kinetic energy is 53% Sr and 41% O, and the highest one's 58% O and 42% P.", "The structure's symmetry forbids piezoelectricity."], "on_the_method": {"known_error": "In our tests against measurements, in r²SCAN, electronic permittivities under 5, in transition metals' compounds, were typically 10% off (4 crystals)."}}, "run_times": {"this_property": ["r²SCAN DFPT Γ-point phonons, permittivity and Born charges with their ground state (12 atoms, 64 k-points, further k-points of its own for the field's response): 13 s on 16 vCPUs (AMD EPYC)."]}}